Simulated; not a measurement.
{"formula": "Tb3WO6(BO3)", "space_group": "P6_3", "property": "point defect", "of": {"defect": "interstitial O"}, "method": {"name": "HSE06 supercell at one k-point, with the atoms held where r²SCAN left them after a search in PBEsol, and corrected for its size", "program": "VASP 6.6.1, with our DFT code for the band gap and the permittivities, and pydefect 0.10.1 for the correction"}, "notes": ["Charges from +2 to −2 were calculated, in a supercell of 84 atoms whose images lie 10.0 Å apart. There, at one mean-value k-point, away from Γ, VASP relaxed 16 defect structures with PBEsol, and then, with r²SCAN, the best at each charge that the defect held. A relaxation stops, often at its first step in the second functional, once it is predicted to gain under 4 meV more in the first or 8 meV in the second, and that gain is counted. One that runs out of steps may have up to 50 meV left. The size correction (after Kumagai and Oba) uses a static permittivity of 14.2 to 15.8 by axis.", "A real Tb ion may take a hole itself, and turn tetravalent, so a state or level that has holes on other atoms may not be real.", "Each charge's spin was chosen at a k-point that splits degenerate levels, and in PBEsol unless another came close there, so a higher one may be the true one. Only its likeliest places were calculated, so a lower one may have been missed. Only the nearest neighbours are listed, so longer bonds may be left out.", "The remaining notes are on the crystal's structure and ground state.", "Tb is calculated as trivalent, with its 4f electrons held in the core, so their moment and levels are left out. Its PAW file is pslibrary's, regenerated with an added f projector that was set by agreement with VASP.", "Tb's filled 4f level can really lie above the anions' bands, and narrow the gap greatly.", "The gap in r²SCAN is usually too narrow, unless a real 4f level lies inside it.", "The ground state's values with spin–orbit coupling are our DFT code's without it, plus the changes that VASP finds in r²SCAN, since our DFT code can't add it with our PAW files that hold 4f electrons in the core."], "caution": "Some of these results are doubtful; see the notes after them.", "structure": {"cell": {"a": 8.478, "c": 5.363}, "sites": [["Tb", "6c", 0.0833, 0.358, 0], ["W", "2b", "1/3", "2/3", 0.458], ["B", "2a", 0, 0, 0.3368], ["O", "6c", 0.0523, 0.181, 0.3462], ["O", "6c", 0.1337, 0.619, 0.2245], ["O", "6c", 0.1977, 0.7315, 0.6653]], "relaxed_in": "r²SCAN", "starting_structure": "a calculated one from the Materials Project"}, "values": {"host_band_gap_eV": 4.86, "stable_charges": [2, 1, 0, -2], "transition_levels": [{"charges": "+2/+1", "above_valence_band_eV": 0.73, "below_conduction_band_eV": 4.13}, {"charges": "+1/0", "above_valence_band_eV": 1.14, "below_conduction_band_eV": 3.72}, {"charges": "0/-2", "above_valence_band_eV": 2.96, "below_conduction_band_eV": 1.9}]}, "ground_state": {"method": "r²SCAN", "program": "our DFT code", "energy_above_hull_meV_per_atom": 3, "magnetic_order_without_4f_moments": "none"}, "notes_on_the_results": {"notes": ["VASP then ran HSE06 on five of the defect's structures and on the perfect cell, with the atoms held. Those are the states that were stable in r²SCAN or might become so, and the hybrid hasn't tested any other charge. The valence-band top is the perfect cell's highest level, moved by r²SCAN's step from its k-point to the true top, and the gap of 4.9 eV is HSE06's by our DFT code. These values leave out spin–orbit coupling, which narrows the ground state's gap by 0.06 eV. The 4f electrons of Tb are held in the core, so any band edge, level or trapping that they would bring is left out.", "As the Fermi level rises through the gap, the defect's charge goes from +2 to +1, then 0, then −2. (+2/+1) lies 0.73 eV above the valence-band top and 4.13 eV below the conduction-band bottom. (+1/0) lies 1.14 eV above the valence-band top and 3.72 eV below the conduction-band bottom. (0/−2) lies 2.96 eV above the valence-band top and 1.90 eV below the conduction-band bottom. It takes more than one electron at once (negative U), and there the charge −1 lies 0.29 eV higher.", "Counting from the valence-band top, the study from r²SCAN's energies, in the same gap, has (+2/+1) at 0.63 eV; (+1/0) at 1.13 eV; (0/−2) at 2.92 eV.", "At a charge of −2, it has 1 W at 1.93 Å, 3 O at 2.34 Å and 3 Tb at 2.38 to 2.62 Å, and one O atom has moved 0.8 Å away from it. At a charge of 0, it has 1 O at 1.46 Å. At a charge of +1, with one unpaired electron and 83% of the atoms' spin on two O, it has 1 O at 1.36 Å. At a charge of +2, it has 2 O at 1.40 to 1.53 Å.", "At a charge of +1, HSE06 leaves a force of 1.8 eV/Å, net of any in the perfect cell, on an atom, so that state might gain up to some tenths of an eV by relaxing.", "In the study in r²SCAN, the last hole at a charge of +2 is bound hardly more deeply, if at all, than one that traps itself in the perfect crystal, which gains 0.75 eV with its self-interaction avoided. So it may belong or pass to the host, and that charge may not be stable. In such a compound of W, HSE06's gap may be too wide as well as too narrow, and the levels' depths err with it."], "on_the_method": {"known_error": "This sort of defect wasn't checked systematically, but donors' levels deeper than 0.1 eV were 0.3 eV from measured ones on average, and anion vacancies' 0.5 eV."}}, "run_times": {"this_property": ["Our DFT code, r²SCAN single point (28 atoms, 45 k-points): 21 s on 4 vCPUs (AMD EPYC).", "Our DFT code, HSE06 single point with band energies (28 atoms, 36 k-points, bands at 2 k-points): 3.3 min on 16 vCPUs (Intel Xeon).", "Our DFT code, r²SCAN single point with band energies (28 atoms, 96 k-points, bands at 4 k-points): 22 s on 4 vCPUs (Intel Xeon).", "Our DFT code, r²SCAN DFPT Γ-point phonons, permittivity and Born charges with their ground state (28 atoms, 45 k-points): 39 min on 4 vCPUs (AMD EPYC 9R45).", "pydefect, finite-size charge corrections, 19 runs: 2 to 3 s each on 4 vCPUs, summing to 47 s.", "Its runs, timed or not, include those on the perfect crystal, and the semilocal search for the defect's structures."]}}